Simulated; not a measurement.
{"material": "amorphous Hf₀.₇Zn₀.₃O₁.₇ on 4H-SiC", "family": "amorphous insulators on GaN and silicon carbide", "design": {"channel": "4H-SiC", "host": "Hf", "guest": "Zn", "share": 0.3, "nitrogen": 0}, "what": "one periodic stack of amorphous Hf₀.₇Zn₀.₃O₁.₇ and 4H-SiC(0001), with two interfaces", "formula": "Hf26Zn11C120H24O75Si120", "method": "Quenched from the melt with the learned potential PET-MAD, and partly relaxed in r²SCAN with the channel's inner planes held. The barriers use this stack's line-up, HSE06 edges for the channel, and dielectric-dependent PBE0 edges for the vibrating glass. The channel is two mirrored halves, whose backs are capped with hydrogen and face each other across a gap.", "check_against_measurements": {"summary": "Barriers for holes were compared with 18 photoemission values from three groups, mostly of simple oxides on GaN. A change of insulator within one group's values was 0.63 eV off, against 1.03 eV for predicting no change, but among the metal oxides alone it was hardly better than predicting no change. Barriers for electrons failed the same check (1.6 eV off, no better than no change), and oxynitrides, the interface's own dipole and the other properties are unchecked.", "properties": {"barrier for holes": {"bar": "missed, with an error in a change of 0.63 eV, where 0.5 was allowed and predicting no change gives 1.03", "least_change_taken_as_resolved": "0.65 eV"}}, "failed": {"barrier for electrons": "an error in a change of 1.63 eV, against a bar of 0.50 and 1.60 for predicting no change"}}, "known_limit": "Against 12 measured cases on GaN and SiC, ten of this method's conduction edges were within about 0.8 eV, as often high as low. MgO's was about 3 eV too low, and that of an oxide of Al and Ti 1.5 eV too high. So a change in the barrier for electrons between insulators was no better than predicting none.", "caveats": ["By our own rule, a cell is partly crystallised if its cations' strongest Bragg peak is over half a perfect crystal's. Glassy ones have 0.15 to 0.4 of it, and some lie between.", "The hybrid's gaps of these glasses can miss those of real films by about 2 eV either way. Silica's is 9.9 eV against a measured 8.9 (Afanas'ev and Stesmans, 2000), and MgO's barriers on GaN are 2.3 eV for holes and 0.1 for electrons, against a measured 1.2 and 2.8 (Supardan and colleagues, 2019)."], "against_photoemission": "This very pair wasn't compared. In the check's HfO₂ on 4H-SiC, the insulator's conduction edge over the channel's valence edge is 0.23 eV above one group's measured value, and the barrier for holes is 0.57 eV above one group's measured value. This design may miss by another amount.", "quench_ps": 13.8, "partly_crystallised": false, "strongest_bragg_peak_of_the_cations": 0.281, "barriers_ev": {"electrons": 0.52, "holes": 1.919}, "r2scan_gap_at_one_k_point_ev": 3.097, "largest_force_left_ev_angstrom": 0.105, "structure_from_learned_potential": {"lattice_angstrom": [[9.228, 5.328, 0.0], [-9.228, 5.328, 0.0], [0.0, 0.0, 43.983]], "sites_fractional": [["Si", 0.0064, 0.5034, 0.623], ["Si", 0.1696, 0.833, 0.6244], ["Si", 0.0056, 0.0005, 0.6243], ["Si", 0.1656, 0.334, 0.6211], ["Si", 0.3378, 0.6691, 0.6226], ["Si", 0.3355, 0.1679, 0.6217], ["Si", 0.5027, 0.5022, 0.6234], ["Si", 0.6704, 0.8371, 0.6237], ["Si", 0.5018, 0.0015, 0.6227], ["Si", 0.668, 0.3366, 0.624], ["Si", 0.8325, 0.6651, 0.6248], ["Si", 0.8366, 0.1732, 0.6237], ["C", 0.171, 0.6699, 0.609], ["C", 0.3341, 0.9997, 0.6091], ["C", 0.1684, 0.1671, 0.6084], ["C", 0.3354, 0.5011, 0.609], ["C", 0.5038, 0.8362, 0.6088], ["C", 0.5015, 0.3353, 0.6088], ["C", 0.6685, 0.6693, 0.6094], ["C", 0.8382, 0.0043, 0.6106], ["C", 0.6681, 0.1689, 0.6095], ["C", 0.8365, 0.5011, 0.6097], ["C", 0.002, 0.8324, 0.6102], ["C", 0.0005, 0.3355, 0.608], ["Si", 0.1671, 0.6675, 0.5659], ["Si", 0.333, 0.9995, 0.5658], ["Si", 0.1667, 0.1663, 0.5656], ["Si", 0.3339, 0.5003, 0.5658], ["Si", 0.5007, 0.8338, 0.5658], ["Si", 0.5003, 0.3339, 0.5658], ["Si", 0.667, 0.6672, 0.5662], ["Si", 0.8343, 0.0007, 0.5665], ["Si", 0.667, 0.1672, 0.5661], ["Si", 0.8338, 0.5002, 0.5664], ["Si", 0.0002, 0.8329, 0.5666], ["Si", 0.9995, 0.3335, 0.5654], ["C", 0.1667, 0.5, 0.5516], ["C", 0.3333, 0.8333, 0.5516], ["C", 0.1667, 1.0, 0.5516], ["C", 0.3333, 0.3333, 0.5516], ["C", 0.5, 0.6667, 0.5516], ["C", 0.5, 0.1667, 0.5516], ["C", 0.6667, 0.5, 0.5516], ["C", 0.8333, 0.8333, 0.5516], ["C", 0.6667, 1.0, 0.5516], ["C", 0.8333, 0.3333, 0.5516], ["C", 0.0, 0.6667, 0.5516], ["C", 0.0, 0.1667, 0.5516], ["Si", 0.1667, 0.5, 0.5086], ["Si", 0.3333, 0.8333, 0.5086], ["Si", 0.1667, 1.0, 0.5086], ["Si", 0.3333, 0.3333, 0.5086], ["Si", 0.5, 0.6667, 0.5086], ["Si", 0.5, 0.1667, 0.5086], ["Si", 0.6667, 0.5, 0.5086], ["Si", 0.8333, 0.8333, 0.5086], ["Si", 0.6667, 1.0, 0.5086], ["Si", 0.8333, 0.3333, 0.5086], ["Si", 0.0, 0.6667, 0.5086], ["Si", 0.0, 0.1667, 0.5086], ["C", 0.1667, 0.6667, 0.4942], ["C", 0.3333, 0.0, 0.4942], ["C", 0.1667, 0.1667, 0.4942], ["C", 0.3333, 0.5, 0.4942], ["C", 0.5, 0.8333, 0.4942], ["C", 0.5, 0.3333, 0.4942], ["C", 0.6667, 0.6667, 0.4942], ["C", 0.8333, 0.0, 0.4942], ["C", 0.6667, 0.1667, 0.4942], ["C", 0.8333, 0.5, 0.4942], ["C", 0.0, 0.8333, 0.4942], ["C", 0.0, 0.3333, 0.4942], ["Si", 0.1667, 0.6667, 0.4513], ["Si", 0.3333, 0.0, 0.4513], ["Si", 0.1667, 0.1667, 0.4513], ["Si", 0.3333, 0.5, 0.4513], ["Si", 0.5, 0.8333, 0.4513], ["Si", 0.5, 0.3333, 0.4513], ["Si", 0.6667, 0.6667, 0.4513], ["Si", 0.8333, 0.0, 0.4513], ["Si", 0.6667, 0.1667, 0.4513], ["Si", 0.8333, 0.5, 0.4513], ["Si", 0.0, 0.8333, 0.4513], ["Si", 0.0, 0.3333, 0.4513], ["C", 1.0, 0.5, 0.4371], ["C", 0.1667, 0.8333, 0.4371], ["C", 0.0, 0.0, 0.4371], ["C", 0.1667, 0.3333, 0.4371], ["C", 0.3333, 0.6667, 0.4371], ["C", 0.3333, 0.1667, 0.4371], ["C", 0.5, 0.5, 0.4371], ["C", 0.6667, 0.8333, 0.4371], ["C", 0.5, 1.0, 0.4371], ["C", 0.6667, 0.3333, 0.4371], ["C", 0.8333, 0.6667, 0.4371], ["C", 0.8333, 0.1667, 0.4371], ["Si", 1.0, 0.5, 0.3941], ["Si", 0.1667, 0.8333, 0.3941], ["Si", 0.0, 0.0, 0.3941], ["Si", 0.1667, 0.3333, 0.3941], ["Si", 0.3333, 0.6667, 0.3941], ["Si", 0.3333, 0.1667, 0.3941], ["Si", 0.5, 0.5, 0.3941], ["Si", 0.6667, 0.8333, 0.3941], ["Si", 0.5, 1.0, 0.3941], ["Si", 0.6667, 0.3333, 0.3941], ["Si", 0.8333, 0.6667, 0.3941], ["Si", 0.8333, 0.1667, 0.3941], ["C", 0.1667, 0.6667, 0.3797], ["C", 0.3333, 0.0, 0.3797], ["C", 0.1667, 0.1667, 0.3797], ["C", 0.3333, 0.5, 0.3797], ["C", 0.5, 0.8333, 0.3797], ["C", 0.5, 0.3333, 0.3797], ["C", 0.6667, 0.6667, 0.3797], ["C", 0.8333, 0.0, 0.3797], ["C", 0.6667, 0.1667, 0.3797], ["C", 0.8333, 0.5, 0.3797], ["C", 0.0, 0.8333, 0.3797], ["C", 0.0, 0.3333, 0.3797], ["H", 0.1667, 0.6667, 0.3554], ["H", 0.3333, 0.0, 0.3554], ["H", 0.1667, 0.1667, 0.3554], ["H", 0.3333, 0.5, 0.3554], ["H", 0.5, 0.8333, 0.3554], ["H", 0.5, 0.3333, 0.3554], ["H", 0.6667, 0.6667, 0.3554], ["H", 0.8333, 0.0, 0.3554], ["H", 0.6667, 0.1667, 0.3554], ["H", 0.8333, 0.5, 0.3554], ["H", 0.0, 0.8333, 0.3554], ["H", 0.0, 0.3333, 0.3554], ["Si", 0.0017, 0.5024, 0.0001], ["Si", 0.1637, 0.832, 0.9982], ["Si", 0.0022, 0.006, 0.0016], ["Si", 0.1691, 0.3356, 0.9989], ["Si", 0.3336, 0.6712, 0.0015], ["Si", 0.3314, 0.1675, 0.9987], ["Si", 0.5, 0.5034, 0.9978], ["Si", 0.6678, 0.8382, 0.0002], ["Si", 0.497, 0.003, 0.0006], ["Si", 0.6679, 0.3386, 0.9996], ["Si", 0.8353, 0.6742, 0.0011], ["Si", 0.83, 0.1676, 0.9985], ["C", 0.166, 0.6683, 0.0147], ["C", 0.3301, 0.0009, 0.0136], ["C", 0.1683, 0.1712, 0.0144], ["C", 0.3341, 0.5015, 0.0136], ["C", 0.5019, 0.8378, 0.0147], ["C", 0.4991, 0.3362, 0.0129], ["C", 0.665, 0.6692, 0.0137], ["C", 0.8333, 0.0039, 0.0143], ["C", 0.6666, 0.1704, 0.0137], ["C", 0.8352, 0.5053, 0.014], ["C", 0.0008, 0.838, 0.0146], ["C", 0.9997, 0.3327, 0.0131], ["Si", 0.1663, 0.6671, 0.0573], ["Si", 0.3324, 0.0, 0.0567], ["Si", 0.1672, 0.1678, 0.0572], ["Si", 0.3334, 0.4996, 0.0569], ["Si", 0.5005, 0.8342, 0.0574], ["Si", 0.4996, 0.3338, 0.0565], ["Si", 0.6659, 0.6667, 0.0571], ["Si", 0.8331, 0.0009, 0.0573], ["Si", 0.6669, 0.1675, 0.0569], ["Si", 0.8338, 0.501, 0.0571], ["Si", 0.0005, 0.8341, 0.0573], ["Si", 1.0, 0.3328, 0.0567], ["C", 0.1667, 0.5, 0.0714], ["C", 0.3333, 0.8333, 0.0714], ["C", 0.1667, 1.0, 0.0714], ["C", 0.3333, 0.3333, 0.0714], ["C", 0.5, 0.6667, 0.0714], ["C", 0.5, 0.1667, 0.0714], ["C", 0.6667, 0.5, 0.0714], ["C", 0.8333, 0.8333, 0.0714], ["C", 0.6667, 1.0, 0.0714], ["C", 0.8333, 0.3333, 0.0714], ["C", 0.0, 0.6667, 0.0714], ["C", 0.0, 0.1667, 0.0714], ["Si", 0.1667, 0.5, 0.1145], ["Si", 0.3333, 0.8333, 0.1145], ["Si", 0.1667, 1.0, 0.1145], ["Si", 0.3333, 0.3333, 0.1145], ["Si", 0.5, 0.6667, 0.1145], ["Si", 0.5, 0.1667, 0.1145], ["Si", 0.6667, 0.5, 0.1145], ["Si", 0.8333, 0.8333, 0.1145], ["Si", 0.6667, 1.0, 0.1145], ["Si", 0.8333, 0.3333, 0.1145], ["Si", 0.0, 0.6667, 0.1145], ["Si", 0.0, 0.1667, 0.1145], ["C", 0.1667, 0.6667, 0.1288], ["C", 0.3333, 0.0, 0.1288], ["C", 0.1667, 0.1667, 0.1288], ["C", 0.3333, 0.5, 0.1288], ["C", 0.5, 0.8333, 0.1288], ["C", 0.5, 0.3333, 0.1288], ["C", 0.6667, 0.6667, 0.1288], ["C", 0.8333, 0.0, 0.1288], ["C", 0.6667, 0.1667, 0.1288], ["C", 0.8333, 0.5, 0.1288], ["C", 0.0, 0.8333, 0.1288], ["C", 0.0, 0.3333, 0.1288], ["Si", 0.1667, 0.6667, 0.1718], ["Si", 0.3333, 0.0, 0.1718], ["Si", 0.1667, 0.1667, 0.1718], ["Si", 0.3333, 0.5, 0.1718], ["Si", 0.5, 0.8333, 0.1718], ["Si", 0.5, 0.3333, 0.1718], ["Si", 0.6667, 0.6667, 0.1718], ["Si", 0.8333, 0.0, 0.1718], ["Si", 0.6667, 0.1667, 0.1718], ["Si", 0.8333, 0.5, 0.1718], ["Si", 0.0, 0.8333, 0.1718], ["Si", 0.0, 0.3333, 0.1718], ["C", 1.0, 0.5, 0.1859], ["C", 0.1667, 0.8333, 0.1859], ["C", 0.0, 0.0, 0.1859], ["C", 0.1667, 0.3333, 0.1859], ["C", 0.3333, 0.6667, 0.1859], ["C", 0.3333, 0.1667, 0.1859], ["C", 0.5, 0.5, 0.1859], ["C", 0.6667, 0.8333, 0.1859], ["C", 0.5, 1.0, 0.1859], ["C", 0.6667, 0.3333, 0.1859], ["C", 0.8333, 0.6667, 0.1859], ["C", 0.8333, 0.1667, 0.1859], ["Si", 1.0, 0.5, 0.229], ["Si", 0.1667, 0.8333, 0.229], ["Si", 0.0, 0.0, 0.229], ["Si", 0.1667, 0.3333, 0.229], ["Si", 0.3333, 0.6667, 0.229], ["Si", 0.3333, 0.1667, 0.229], ["Si", 0.5, 0.5, 0.229], ["Si", 0.6667, 0.8333, 0.229], ["Si", 0.5, 1.0, 0.229], ["Si", 0.6667, 0.3333, 0.229], ["Si", 0.8333, 0.6667, 0.229], ["Si", 0.8333, 0.1667, 0.229], ["C", 0.1667, 0.6667, 0.2433], ["C", 0.3333, 0.0, 0.2433], ["C", 0.1667, 0.1667, 0.2433], ["C", 0.3333, 0.5, 0.2433], ["C", 0.5, 0.8333, 0.2433], ["C", 0.5, 0.3333, 0.2433], ["C", 0.6667, 0.6667, 0.2433], ["C", 0.8333, 0.0, 0.2433], ["C", 0.6667, 0.1667, 0.2433], ["C", 0.8333, 0.5, 0.2433], ["C", 0.0, 0.8333, 0.2433], ["C", 0.0, 0.3333, 0.2433], ["H", 0.1667, 0.6667, 0.2677], ["H", 0.3333, 0.0, 0.2677], ["H", 0.1667, 0.1667, 0.2677], ["H", 0.3333, 0.5, 0.2677], ["H", 0.5, 0.8333, 0.2677], ["H", 0.5, 0.3333, 0.2677], ["H", 0.6667, 0.6667, 0.2677], ["H", 0.8333, 0.0, 0.2677], ["H", 0.6667, 0.1667, 0.2677], ["H", 0.8333, 0.5, 0.2677], ["H", 0.0, 0.8333, 0.2677], ["H", 0.0, 0.3333, 0.2677], ["O", 0.2142, 0.8072, 0.8956], ["O", 0.7472, 0.3473, 0.7804], ["Hf", 0.4706, 0.4052, 0.8661], ["Zn", 0.461, 0.8783, 0.7496], ["Hf", 0.9808, 0.1756, 0.753], ["O", 0.1678, 0.5144, 0.9155], ["O", 0.595, 0.5943, 0.7215], ["Zn", 0.1595, 0.19, 0.8626], ["Zn", 0.3081, 0.32, 0.7956], ["O", 0.4497, 0.0431, 0.8379], ["O", 0.8253, 0.6611, 0.6617], ["O", 0.3142, 0.1649, 0.9619], ["Hf", 0.7057, 0.5103, 0.9336], ["Hf", 0.9948, 0.337, 0.9329], ["O", 0.8817, 0.1534, 0.7923], ["Zn", 0.9138, 0.3415, 0.8054], ["O", 0.1904, 0.3117, 0.7609], ["Hf", 0.6138, 0.9743, 0.9334], ["O", 0.8432, 0.6612, 0.7797], ["Hf", 0.8584, 0.8601, 0.9341], ["O", 0.5037, 0.5138, 0.9595], ["O", 0.7087, 0.9302, 0.8462], ["O", 0.4806, 0.7765, 0.9128], ["O", 0.0278, 0.0019, 0.6617], ["O", 0.8499, 0.2921, 0.8991], ["Hf", 0.7913, 0.4178, 0.8731], ["O", 0.3464, 0.6734, 0.6598], ["O", 0.7288, 0.4246, 0.7258], ["O", 0.8913, 0.559, 0.9119], ["O", 0.5824, 0.0348, 0.8916], ["O", 0.6963, 0.8155, 0.7899], ["Hf", 0.6601, 0.2046, 0.7412], ["O", 0.0326, 0.5213, 0.7853], ["O", 0.0029, 0.4923, 0.9632], ["O", 0.5994, 0.6163, 0.843], ["O", 0.9024, 0.8317, 0.8413], ["Hf", 0.1731, 0.1398, 0.9294], ["O", 0.3077, 0.25, 0.8961], ["O", 0.5054, 0.1933, 0.7119], ["Hf", 0.8803, 0.9716, 0.8136], ["O", 0.9765, 0.1379, 0.8465], ["O", 0.3866, 0.7559, 0.7858], ["O", 0.7816, 0.2556, 0.8418], ["O", 0.3296, 0.1605, 0.6598], ["O", 0.1881, 0.0352, 0.7147], ["O", 0.0058, 0.1713, 0.7068], ["Hf", 0.367, 0.4934, 0.7368], ["O", 0.1482, 0.3203, 0.6581], ["Zn", 0.5341, 0.6809, 0.6847], ["Zn", 0.1919, 0.6978, 0.7988], ["O", 0.8803, 0.2838, 0.7343], ["O", 0.6831, 0.8551, 0.9622], ["Zn", 0.788, 0.6318, 0.8223], ["O", 0.3403, 0.677, 0.9649], ["O", 0.3698, 0.341, 0.7096], ["O", 0.4126, 0.6923, 0.7204], ["O", 0.2032, 0.8051, 0.8371], ["O", 0.8219, 0.1636, 0.9603], ["O", 0.9185, 0.599, 0.8513], ["O", 0.1744, 0.3358, 0.96], ["Hf", 0.818, 0.1167, 0.8726], ["O", 0.1773, 0.0182, 0.8542], ["O", 0.4026, 0.2041, 0.7986], ["Hf", 0.9879, 0.3513, 0.6926], ["O", 0.6585, 0.3443, 0.6607], ["O", 0.6136, 0.3852, 0.8972], ["Hf", 0.9026, 0.5423, 0.7528], ["Hf", 0.3579, 0.018, 0.6904], ["Zn", 0.9823, 0.807, 0.6835], ["Hf", 0.614, 0.7551, 0.8785], ["Hf", 0.5067, 0.6958, 0.8089], ["O", 0.769, 0.9509, 0.9055], ["O", 0.147, 0.8179, 0.9622], ["Hf", 0.2268, 0.6645, 0.6966], ["O", 0.3028, 0.8559, 0.7188], ["O", 0.729, 0.692, 0.9072], ["Hf", 0.0718, 0.9176, 0.751], ["O", 0.8367, 0.1888, 0.6615], ["O", 0.676, 0.3577, 0.9629], ["O", 0.8295, 0.6887, 0.9632], ["O", 0.5452, 0.0753, 0.7752], ["O", 0.031, 0.5063, 0.6601], ["O", 0.4448, 0.5264, 0.7807], ["O", 0.1934, 0.4577, 0.7087], ["Hf", 0.3893, 0.8806, 0.869], ["O", 0.4573, 0.5456, 0.8937], ["O", 0.5099, 0.5069, 0.6608], ["Zn", 0.7374, 0.7273, 0.7521], ["Hf", 0.5911, 0.2139, 0.8117], ["O", 0.0401, 0.932, 0.909], ["Hf", 0.0523, 0.8107, 0.8691], ["Zn", 0.6795, 0.0136, 0.682], ["O", 0.6692, 0.8467, 0.6614], ["Hf", 0.1812, 0.1924, 0.6872], ["O", 0.6303, 0.0161, 0.7229], ["O", 0.4343, 0.7367, 0.8511], ["O", 0.3056, 0.351, 0.8381], ["Zn", 0.1075, 0.6746, 0.9318], ["O", 0.1793, 0.8325, 0.6633], ["O", 0.6269, 0.3854, 0.8399], ["Hf", 0.2538, 0.0033, 0.814], ["O", 0.4976, 0.0026, 0.6605], ["O", 0.9059, 0.961, 0.7514], ["O", 0.9454, 0.744, 0.7266], ["O", 0.0297, 0.5563, 0.7162], ["Hf", 0.3601, 0.5642, 0.9318], ["O", 0.088, 0.0328, 0.7944], ["O", 0.1889, 0.8645, 0.7776], ["Hf", 0.5833, 0.4126, 0.695], ["O", 0.4997, 0.0036, 0.9635], ["O", 0.0273, 0.1915, 0.9096], ["O", 0.0036, 0.014, 0.9639]]}, "structure_after_r2scan": {"lattice_angstrom": [[9.228, 5.328, 0.0], [-9.228, 5.328, 0.0], [0.0, 0.0, 43.983]], "sites_fractional": [["Si", 0.003, 0.4968, 0.6238], ["Si", 0.1633, 0.8268, 0.6234], ["Si", 0.0002, 0.9945, 0.6237], ["Si", 0.1611, 0.3268, 0.6217], ["Si", 0.333, 0.6632, 0.6227], ["Si", 0.3305, 0.1626, 0.6223], ["Si", 0.4982, 0.4955, 0.6239], ["Si", 0.6648, 0.8298, 0.624], ["Si", 0.4971, 0.996, 0.6227], ["Si", 0.6636, 0.3309, 0.6243], ["Si", 0.8292, 0.661, 0.6247], ["Si", 0.8309, 0.1668, 0.6235], ["C", 0.1665, 0.6638, 0.609], ["C", 0.3301, 0.9954, 0.6092], ["C", 0.1647, 0.162, 0.6083], ["C", 0.3311, 0.4954, 0.6094], ["C", 0.4995, 0.8309, 0.6089], ["C", 0.4975, 0.3299, 0.6091], ["C", 0.664, 0.6634, 0.6095], ["C", 0.8329, 0.9984, 0.6106], ["C", 0.6636, 0.164, 0.6094], ["C", 0.8335, 0.4962, 0.6102], ["C", 0.9974, 0.8277, 0.6094], ["C", 0.9969, 0.3299, 0.6083], ["Si", 0.1663, 0.6662, 0.5659], ["Si", 0.3325, 0.999, 0.5659], ["Si", 0.1663, 0.1657, 0.5656], ["Si", 0.3332, 0.4992, 0.5661], ["Si", 0.5001, 0.8329, 0.566], ["Si", 0.4996, 0.3329, 0.5661], ["Si", 0.6661, 0.6661, 0.5664], ["Si", 0.8333, 0.9997, 0.5666], ["Si", 0.6662, 0.1665, 0.5662], ["Si", 0.8335, 0.4993, 0.5667], ["Si", 0.9994, 0.8321, 0.5662], ["Si", 0.9989, 0.3327, 0.5657], ["C", 0.1667, 0.5, 0.5516], ["C", 0.3333, 0.8333, 0.5516], ["C", 0.1667, 1.0, 0.5516], ["C", 0.3333, 0.3333, 0.5516], ["C", 0.5, 0.6667, 0.5516], ["C", 0.5, 0.1667, 0.5516], ["C", 0.6667, 0.5, 0.5516], ["C", 0.8333, 0.8333, 0.5516], ["C", 0.6667, 1.0, 0.5516], ["C", 0.8333, 0.3333, 0.5516], ["C", 0.0, 0.6667, 0.5516], ["C", 0.0, 0.1667, 0.5516], ["Si", 0.1667, 0.5, 0.5086], ["Si", 0.3333, 0.8333, 0.5086], ["Si", 0.1667, 1.0, 0.5086], ["Si", 0.3333, 0.3333, 0.5086], ["Si", 0.5, 0.6667, 0.5086], ["Si", 0.5, 0.1667, 0.5086], ["Si", 0.6667, 0.5, 0.5086], ["Si", 0.8333, 0.8333, 0.5086], ["Si", 0.6667, 1.0, 0.5086], ["Si", 0.8333, 0.3333, 0.5086], ["Si", 0.0, 0.6667, 0.5086], ["Si", 0.0, 0.1667, 0.5086], ["C", 0.1667, 0.6667, 0.4942], ["C", 0.3333, 0.0, 0.4942], ["C", 0.1667, 0.1667, 0.4942], ["C", 0.3333, 0.5, 0.4942], ["C", 0.5, 0.8333, 0.4942], ["C", 0.5, 0.3333, 0.4942], ["C", 0.6667, 0.6667, 0.4942], ["C", 0.8333, 0.0, 0.4942], ["C", 0.6667, 0.1667, 0.4942], ["C", 0.8333, 0.5, 0.4942], ["C", 0.0, 0.8333, 0.4942], ["C", 0.0, 0.3333, 0.4942], ["Si", 0.1667, 0.6667, 0.4513], ["Si", 0.3333, 0.0, 0.4513], ["Si", 0.1667, 0.1667, 0.4513], ["Si", 0.3333, 0.5, 0.4513], ["Si", 0.5, 0.8333, 0.4513], ["Si", 0.5, 0.3333, 0.4513], ["Si", 0.6667, 0.6667, 0.4513], ["Si", 0.8333, 0.0, 0.4513], ["Si", 0.6667, 0.1667, 0.4513], ["Si", 0.8333, 0.5, 0.4513], ["Si", 0.0, 0.8333, 0.4513], ["Si", 0.0, 0.3333, 0.4513], ["C", 1.0, 0.5, 0.4371], ["C", 0.1667, 0.8333, 0.4371], ["C", 0.0, 0.0, 0.4371], ["C", 0.1667, 0.3333, 0.4371], ["C", 0.3333, 0.6667, 0.4371], ["C", 0.3333, 0.1667, 0.4371], ["C", 0.5, 0.5, 0.4371], ["C", 0.6667, 0.8333, 0.4371], ["C", 0.5, 1.0, 0.4371], ["C", 0.6667, 0.3333, 0.4371], ["C", 0.8333, 0.6667, 0.4371], ["C", 0.8333, 0.1667, 0.4371], ["Si", 1.0, 0.5, 0.3941], ["Si", 0.1667, 0.8333, 0.3941], ["Si", 0.0, 0.0, 0.3941], ["Si", 0.1667, 0.3333, 0.3941], ["Si", 0.3333, 0.6667, 0.3941], ["Si", 0.3333, 0.1667, 0.3941], ["Si", 0.5, 0.5, 0.3941], ["Si", 0.6667, 0.8333, 0.3941], ["Si", 0.5, 1.0, 0.3941], ["Si", 0.6667, 0.3333, 0.3941], ["Si", 0.8333, 0.6667, 0.3941], ["Si", 0.8333, 0.1667, 0.3941], ["C", 0.1667, 0.6667, 0.3797], ["C", 0.3333, 0.0, 0.3797], ["C", 0.1667, 0.1667, 0.3797], ["C", 0.3333, 0.5, 0.3797], ["C", 0.5, 0.8333, 0.3797], ["C", 0.5, 0.3333, 0.3797], ["C", 0.6667, 0.6667, 0.3797], ["C", 0.8333, 0.0, 0.3797], ["C", 0.6667, 0.1667, 0.3797], ["C", 0.8333, 0.5, 0.3797], ["C", 0.0, 0.8333, 0.3797], ["C", 0.0, 0.3333, 0.3797], ["H", 0.1667, 0.6667, 0.3554], ["H", 0.3333, 0.0, 0.3554], ["H", 0.1667, 0.1667, 0.3554], ["H", 0.3333, 0.5, 0.3554], ["H", 0.5, 0.8333, 0.3554], ["H", 0.5, 0.3333, 0.3554], ["H", 0.6667, 0.6667, 0.3554], ["H", 0.8333, 0.0, 0.3554], ["H", 0.6667, 0.1667, 0.3554], ["H", 0.8333, 0.5, 0.3554], ["H", 0.0, 0.8333, 0.3554], ["H", 0.0, 0.3333, 0.3554], ["Si", 0.0016, 0.5003, 0.9981], ["Si", 0.1679, 0.8387, 0.9975], ["Si", 0.0011, 0.0019, 0.0014], ["Si", 0.169, 0.3382, 0.9997], ["Si", 0.3391, 0.6738, 0.9992], ["Si", 0.3329, 0.1688, 0.9996], ["Si", 0.5011, 0.5012, 0.9986], ["Si", 0.6669, 0.8363, 0.0016], ["Si", 0.5012, 0.0052, 0.0002], ["Si", 0.6691, 0.3375, 0.9999], ["Si", 0.8342, 0.6709, 0.0002], ["Si", 0.8364, 0.1697, 0.9998], ["C", 0.1689, 0.6706, 0.0119], ["C", 0.3333, 0.0024, 0.0137], ["C", 0.1673, 0.1705, 0.0141], ["C", 0.3365, 0.5046, 0.0132], ["C", 0.5016, 0.838, 0.0147], ["C", 0.5003, 0.3353, 0.0136], ["C", 0.6662, 0.6678, 0.0141], ["C", 0.8344, 0.0021, 0.0147], ["C", 0.6692, 0.1706, 0.0137], ["C", 0.8368, 0.5044, 0.0135], ["C", 0.0018, 0.8352, 0.0142], ["C", 0.0022, 0.3363, 0.0141], ["Si", 0.1669, 0.6675, 0.0562], ["Si", 0.3329, 0.0, 0.0568], ["Si", 0.1666, 0.1674, 0.0571], ["Si", 0.334, 0.5008, 0.0568], ["Si", 0.4999, 0.8339, 0.0574], ["Si", 0.4998, 0.3336, 0.0568], ["Si", 0.6662, 0.6662, 0.0572], ["Si", 0.8335, 0.0004, 0.0574], ["Si", 0.6671, 0.1674, 0.0569], ["Si", 0.8343, 0.5009, 0.0568], ["Si", 0.0005, 0.8332, 0.0571], ["Si", 0.0003, 0.3339, 0.057], ["C", 0.1667, 0.5, 0.0714], ["C", 0.3333, 0.8333, 0.0714], ["C", 0.1667, 1.0, 0.0714], ["C", 0.3333, 0.3333, 0.0714], ["C", 0.5, 0.6667, 0.0714], ["C", 0.5, 0.1667, 0.0714], ["C", 0.6667, 0.5, 0.0714], ["C", 0.8333, 0.8333, 0.0714], ["C", 0.6667, 1.0, 0.0714], ["C", 0.8333, 0.3333, 0.0714], ["C", 0.0, 0.6667, 0.0714], ["C", 0.0, 0.1667, 0.0714], ["Si", 0.1667, 0.5, 0.1145], ["Si", 0.3333, 0.8333, 0.1145], ["Si", 0.1667, 1.0, 0.1145], ["Si", 0.3333, 0.3333, 0.1145], ["Si", 0.5, 0.6667, 0.1145], ["Si", 0.5, 0.1667, 0.1145], ["Si", 0.6667, 0.5, 0.1145], ["Si", 0.8333, 0.8333, 0.1145], ["Si", 0.6667, 1.0, 0.1145], ["Si", 0.8333, 0.3333, 0.1145], ["Si", 0.0, 0.6667, 0.1145], ["Si", 0.0, 0.1667, 0.1145], ["C", 0.1667, 0.6667, 0.1288], ["C", 0.3333, 0.0, 0.1288], ["C", 0.1667, 0.1667, 0.1288], ["C", 0.3333, 0.5, 0.1288], ["C", 0.5, 0.8333, 0.1288], ["C", 0.5, 0.3333, 0.1288], ["C", 0.6667, 0.6667, 0.1288], ["C", 0.8333, 0.0, 0.1288], ["C", 0.6667, 0.1667, 0.1288], ["C", 0.8333, 0.5, 0.1288], ["C", 0.0, 0.8333, 0.1288], ["C", 0.0, 0.3333, 0.1288], ["Si", 0.1667, 0.6667, 0.1718], ["Si", 0.3333, 0.0, 0.1718], ["Si", 0.1667, 0.1667, 0.1718], ["Si", 0.3333, 0.5, 0.1718], ["Si", 0.5, 0.8333, 0.1718], ["Si", 0.5, 0.3333, 0.1718], ["Si", 0.6667, 0.6667, 0.1718], ["Si", 0.8333, 0.0, 0.1718], ["Si", 0.6667, 0.1667, 0.1718], ["Si", 0.8333, 0.5, 0.1718], ["Si", 0.0, 0.8333, 0.1718], ["Si", 0.0, 0.3333, 0.1718], ["C", 1.0, 0.5, 0.1859], ["C", 0.1667, 0.8333, 0.1859], ["C", 0.0, 0.0, 0.1859], ["C", 0.1667, 0.3333, 0.1859], ["C", 0.3333, 0.6667, 0.1859], ["C", 0.3333, 0.1667, 0.1859], ["C", 0.5, 0.5, 0.1859], ["C", 0.6667, 0.8333, 0.1859], ["C", 0.5, 1.0, 0.1859], ["C", 0.6667, 0.3333, 0.1859], ["C", 0.8333, 0.6667, 0.1859], ["C", 0.8333, 0.1667, 0.1859], ["Si", 1.0, 0.5, 0.229], ["Si", 0.1667, 0.8333, 0.229], ["Si", 0.0, 0.0, 0.229], ["Si", 0.1667, 0.3333, 0.229], ["Si", 0.3333, 0.6667, 0.229], ["Si", 0.3333, 0.1667, 0.229], ["Si", 0.5, 0.5, 0.229], ["Si", 0.6667, 0.8333, 0.229], ["Si", 0.5, 1.0, 0.229], ["Si", 0.6667, 0.3333, 0.229], ["Si", 0.8333, 0.6667, 0.229], ["Si", 0.8333, 0.1667, 0.229], ["C", 0.1667, 0.6667, 0.2433], ["C", 0.3333, 0.0, 0.2433], ["C", 0.1667, 0.1667, 0.2433], ["C", 0.3333, 0.5, 0.2433], ["C", 0.5, 0.8333, 0.2433], ["C", 0.5, 0.3333, 0.2433], ["C", 0.6667, 0.6667, 0.2433], ["C", 0.8333, 0.0, 0.2433], ["C", 0.6667, 0.1667, 0.2433], ["C", 0.8333, 0.5, 0.2433], ["C", 0.0, 0.8333, 0.2433], ["C", 0.0, 0.3333, 0.2433], ["H", 0.1667, 0.6667, 0.2677], ["H", 0.3333, 0.0, 0.2677], ["H", 0.1667, 0.1667, 0.2677], ["H", 0.3333, 0.5, 0.2677], ["H", 0.5, 0.8333, 0.2677], ["H", 0.5, 0.3333, 0.2677], ["H", 0.6667, 0.6667, 0.2677], ["H", 0.8333, 0.0, 0.2677], ["H", 0.6667, 0.1667, 0.2677], ["H", 0.8333, 0.5, 0.2677], ["H", 0.0, 0.8333, 0.2677], ["H", 0.0, 0.3333, 0.2677], ["O", 0.175, 0.7555, 0.8967], ["O", 0.6989, 0.2947, 0.7819], ["Hf", 0.4138, 0.3163, 0.8691], ["Zn", 0.4373, 0.8416, 0.7491], ["Hf", 0.9331, 0.1233, 0.7527], ["O", 0.151, 0.4673, 0.912], ["O", 0.5707, 0.5598, 0.7231], ["Zn", 0.0954, 0.115, 0.8703], ["Zn", 0.2524, 0.2604, 0.7987], ["O", 0.3992, 0.9697, 0.8368], ["O", 0.8224, 0.658, 0.6613], ["O", 0.316, 0.1611, 0.9627], ["Hf", 0.6806, 0.4959, 0.9338], ["Hf", 0.9919, 0.2853, 0.9301], ["O", 0.8445, 0.096, 0.7941], ["Zn", 0.8646, 0.2848, 0.805], ["O", 0.1437, 0.2423, 0.7609], ["Hf", 0.5397, 0.8882, 0.9338], ["O", 0.8023, 0.6098, 0.7798], ["Hf", 0.8351, 0.8555, 0.9343], ["O", 0.5023, 0.5009, 0.9604], ["O", 0.6349, 0.8644, 0.848], ["O", 0.4375, 0.714, 0.9051], ["O", 0.0185, 0.9914, 0.6609], ["O", 0.838, 0.2543, 0.8968], ["Hf", 0.7532, 0.3678, 0.8737], ["O", 0.3379, 0.6633, 0.66], ["O", 0.7052, 0.3911, 0.7259], ["O", 0.8673, 0.5496, 0.9062], ["O", 0.52, 0.9766, 0.893], ["O", 0.6631, 0.769, 0.792], ["Hf", 0.6313, 0.1689, 0.7417], ["O", 0.9918, 0.4672, 0.7862], ["O", 0.0041, 0.49, 0.9608], ["O", 0.5407, 0.5374, 0.8399], ["O", 0.8071, 0.752, 0.8504], ["Hf", 0.1758, 0.039, 0.9315], ["O", 0.293, 0.139, 0.895], ["O", 0.4828, 0.1623, 0.7118], ["Hf", 0.8382, 0.9163, 0.8197], ["O", 0.9068, 0.0656, 0.8535], ["O", 0.3448, 0.6949, 0.782], ["O", 0.7267, 0.1981, 0.841], ["O", 0.321, 0.1528, 0.6605], ["O", 0.1603, 0.9998, 0.7131], ["O", 0.9777, 0.1479, 0.7065], ["Hf", 0.3435, 0.4594, 0.7377], ["O", 0.1404, 0.3046, 0.6586], ["Zn", 0.5268, 0.6639, 0.6856], ["Zn", 0.1552, 0.6437, 0.7987], ["O", 0.8559, 0.2602, 0.7363], ["O", 0.6677, 0.8408, 0.9638], ["Zn", 0.7312, 0.5686, 0.8208], ["O", 0.3635, 0.6882, 0.9612], ["O", 0.3474, 0.3095, 0.711], ["O", 0.3975, 0.6616, 0.7203], ["O", 0.1512, 0.7361, 0.8386], ["O", 0.8494, 0.1711, 0.963], ["O", 0.8651, 0.5346, 0.8469], ["O", 0.1777, 0.3528, 0.962], ["Hf", 0.7305, 0.0553, 0.8725], ["O", 0.0908, 0.9346, 0.8538], ["O", 0.3436, 0.1361, 0.8005], ["Hf", 0.966, 0.3303, 0.6942], ["O", 0.6507, 0.332, 0.6611], ["O", 0.5929, 0.354, 0.8997], ["Hf", 0.8771, 0.5048, 0.7529], ["Hf", 0.3349, 0.9923, 0.6887], ["Zn", 0.9746, 0.7942, 0.6847], ["Hf", 0.5787, 0.6789, 0.8738], ["Hf", 0.4629, 0.6408, 0.8075], ["O", 0.7375, 0.9498, 0.9113], ["O", 0.162, 0.8471, 0.9597], ["Hf", 0.2123, 0.6362, 0.6965], ["O", 0.2915, 0.8313, 0.7169], ["O", 0.689, 0.6751, 0.911], ["Hf", 0.0477, 0.8847, 0.751], ["O", 0.8246, 0.1784, 0.6614], ["O", 0.6736, 0.3548, 0.9631], ["O", 0.8234, 0.6782, 0.9623], ["O", 0.5049, 0.0247, 0.7735], ["O", 0.0283, 0.4941, 0.661], ["O", 0.3955, 0.4617, 0.7821], ["O", 0.1738, 0.4273, 0.71], ["Hf", 0.342, 0.8041, 0.8683], ["O", 0.4226, 0.4729, 0.8958], ["O", 0.5007, 0.492, 0.6615], ["Zn", 0.717, 0.6983, 0.7527], ["Hf", 0.5356, 0.1502, 0.8116], ["O", 0.9948, 0.8589, 0.9101], ["Hf", 0.9899, 0.7288, 0.8719], ["Zn", 0.6689, 0.9994, 0.6819], ["O", 0.659, 0.8324, 0.6618], ["Hf", 0.157, 0.1701, 0.6882], ["O", 0.6276, 0.992, 0.7239], ["O", 0.3733, 0.6545, 0.8475], ["O", 0.2424, 0.2639, 0.8427], ["Zn", 0.0758, 0.6559, 0.9342], ["O", 0.1667, 0.822, 0.6618], ["O", 0.5679, 0.3082, 0.8431], ["Hf", 0.1976, 0.9348, 0.817], ["O", 0.4893, 0.9929, 0.6605], ["O", 0.8737, 0.9155, 0.7459], ["O", 0.9301, 0.7089, 0.7278], ["O", 0.0145, 0.5294, 0.7172], ["Hf", 0.3326, 0.5186, 0.9318], ["O", 0.0222, 0.953, 0.7963], ["O", 0.1493, 0.8123, 0.7782], ["Hf", 0.5591, 0.381, 0.6955], ["O", 0.502, 0.0017, 0.9631], ["O", 0.0569, 0.1461, 0.9148], ["O", 0.9984, 0.9919, 0.9639]]}, "definitions": "The barrier for holes is the channel's valence edge less the insulator's, and that for electrons is the insulator's conduction edge less the channel's. By our own rule, the glass's valence edge passes over one filled level for every 20 anions, which in oxides usually puts it 0.2 to 0.7 eV under the highest, and with nitrogen can put it further. Its conduction edge passes over up to as many empty levels that are spread over fewer than ten atoms.", "run_times": ["r²SCAN and HSE06 on the channel's crystal (8 atoms): 8 s on 16 vCPUs (Intel Xeon).", "melt, quench and vibrations of the glass with PET-MAD, 6 runs (108 atoms): 2,441 to 2,652 s each on 4 vCPUs (AMD EPYC).", "r²SCAN relaxation of the glass in the DFT code, 6 runs (108 atoms): 126 to 662 s each on 16 vCPUs (AMD EPYC, Intel Xeon).", "levels of the glass in the DFT code, once with HSE06 and twice with dielectric-dependent PBE0, 6 runs (108 atoms): 443 to 1,115 s each on 16 vCPUs (AMD EPYC, Intel Xeon).", "melt and quench of the insulator on the channel with PET-MAD, 10 runs (280 atoms): 715 to 3,038 s each on 16 vCPUs (AMD EPYC, Intel Xeon).", "r²SCAN relaxation of the stack in the DFT code, 10 runs (376 atoms): 343 to 700 s each on 16 vCPUs (AMD EPYC, Intel Xeon)."]}